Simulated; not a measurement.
{"property": "capture of carriers at a defect's level", "host": "α-quartz SiO₂", "formula": "SiO2", "space_group": "P3_221", "defect": "Ga on a site of Si next to N on a site of O", "symbol": "Ga_Si–N_O", "level": "(+1/0)", "method": "Every value is calculated by DFT, and not measured, in our plane-wave PAW DFT code. Each is under its method's name: the screened hybrid HSE06; DD-r²SCAN, which is r²SCAN with a share of 1/ε∞ = 0.417 of unscreened exact exchange; the middle-range hybrid HISS; or plain r²SCAN, whose gap is too narrow. The cell has 144 sites, on r²SCAN's lattice, with one mean-value k-point and smooth cutoffs centred on 510 eV (HSE06 and HISS) and 540 eV (DD-r²SCAN and r²SCAN). Each charge's start came from a search of many sites, shapes and spins in r²SCAN and HSE06, on an earlier build. HSE06 relaxed those starts. To find two states that a downhill path joins, one charge's structure is then given the other charge and relaxed. Each method relaxed both states at those spins, and followed each along the line through the minima, with closed shells kept unpolarised. Lower electronic states were searched for at both minima's structures, and not at the other points. The points take a looser SCF tolerance than the default, which moved a test's energy by under 0.2 meV. Where the carrier leaves its orbital on the defect, the difference of the two curves is extended as a straight line. Levels have Kumagai and Oba's correction (Phys. Rev. B 89, 195205), and count from that method's own band edges. The ions beyond the cell are added, as a second vibration that a point charge displaces, to the relaxation energies, Huang–Rhys factors, light, barriers and cross-sections. Cross-sections follow Alkauskas, Yan and Van de Walle (Phys. Rev. B 90, 075202), on each method's anharmonic curves. All take HSE06's electron–phonon coupling with the bands within 26 meV of the edge, uncorrected for the cell's charge, and a point charge's Sommerfeld factor at HSE06's harmonic mean mass. That analysis is by our own code. There is no spin–orbit coupling, dispersion term, vibrational entropy or narrowing of the gap by vibrations.", "lab_check": {"result": "This kind missed most of the marks that were set before it was compared with measurements. Only its levels passed. The figures are HSE06's, mostly for Si, Ge and GaN, and no gate oxide or silicon nitride was checked.", "levels": "Passed in HSE06 and DD-r²SCAN, and missed in the other two. 55 of 57 were found, and missed by 0.13 eV on average (10% of the gap), and by up to 0.67. DD-r²SCAN's missed by 0.13, HISS's by 0.18 and r²SCAN's by 0.28. Differences within a host missed by 0.14 eV, which is 90% of their mean size, though those over 0.2 eV had the right sign in 93% of pairs. The only three in oxides (Ga₂O₃ and ZnO) were all about 0.4 eV too shallow (34 to 71% of their depth). HSE06's gaps of GaN and AlN are 8% too narrow, and the other hybrids' 5 to 16% too wide. Oxides' gaps may be further off.", "relaxation_energies": "Missed. 20 were too large by 0.17 eV on average (53% of the measured mean), as an offset and not a factor, and the other hybrids' were larger still. In GaN about 0.07 eV of that comes from how the measured ones are defined. Changes within a host were good to 28%, and those over 0.1 eV had the right sign in 96% of pairs. Ten phonon energies were 37% too low, largely as they leave out the ions beyond the cell.", "light": "Missed. All 16 energies were too low, by 0.45 eV on average (17%; DD-r²SCAN's missed by 12% and HISS's by 11%) and by up to 1.3 in ZnO, though changes over 0.2 eV within a host all had the right sign. Ten widths in GaN were within 11% on average, but their order was unreliable.", "cross_sections": "Missed badly. 30 of 44 got a value. The 16 that release under three times their relaxation energy were off by a median factor of 10, and by up to 10⁵. The other 14 were off by a median factor of about 6,000, and by up to 10¹⁰ or more, nearly all too low, as were all 7 at attractive centres.", "barriers": "Missed. The cross-sections' own had a value for only 11, which missed by 0.02 eV on average, or as much as their size. Of the 16 classical barriers on the curves, 8 were under 0.1 eV, and the rest were 0.12 to 2.3 eV. So a high barrier or a small cross-section here doesn't show that the real capture is slow."}, "known_error": "A random sample, of 69 levels of 25 defects, was repeated in HSE06 in a cell about twice as large, at one k-point. In gaps over 2 eV the levels moved by 0.3% of the gap on average, the relaxation energies by 1.5% of their mean and the barriers by 5% of theirs. In narrower gaps those were 1.3%, 7% and 27%, the last mostly in a few cases. Cross-sections typically moved under twofold, but at worst by over 10⁵ (in Ge). By the later, fuller set of those repeats, about one in nine distances between the minima, and one in seven Huang–Rhys factors, moved by 10% or more. Searching 26 crossings in all coordinates changed their barriers by about 20% of their mean, and lowered 5 by over 0.1 eV. In a small cell, VASP's HSE06 repeated 172 sums of the two relaxation energies to 0.3% of their mean in the wider gaps, and to 0.5% in the narrower. In one more it ended in another electronic state, and was 55% higher. A barrier that rests on an extended curve is rough. Searching 61 defects again, with three times the random moves, found a lower state at 7 of their 183 stable charges (4%).", "definitions": "Q is the mass-weighted distance along the straight line from the higher charge's minimum (x = 0) to the lower's (x = 1). A charge's relaxation energy is its energy at the other's structure above its own minimum. Its phonon energy is from the cell's curvature along Q about that minimum, and its Huang–Rhys factor counts the phonons in its relaxation. A barrier on the curves is the least classical energy at which the two states meet, with the carrier at its band's edge. Tunnelling or a crossing off the line can make a real activation energy far lower, and a repulsive centre's field adds to it. Marcus's is (released − λ)²/4λ, for the mean relaxation energy λ, where the two are within twofold. A capture is inverted if it releases more than the final charge's relaxation energy. Light's energies are vertical ones, between the level and that band's edge. They're given where they lie in the gap and both charges keep the carrier on the defect, and don't show that it glows. A width is at half height, for a Gaussian. It takes one vibration along the line for all those in the cell, and so is narrower than they would give wherever soft and stiff ones both take part. A cross-section is for direct capture by many phonons alone, into one final structure, and is the coefficient over √(3kT/m), with the density-of-states mass. It leaves out capture through excited or hydrogen-like states, other vibrations, Auger capture and light, so a real one can be far larger. The carrier is taken to be in its band, though many oxides trap holes by themselves. A host's atom between the sites, with an empty site beside it, has sometimes just swung aside by about 1 Å, with its bonds whole. A small v is a vacancy.", "notes_with_values_in_HSE06_unless_they_name_another_method": ["Some of these results are doubtful; see the notes after them."], "band_gap_eV": {"HSE06": 7.82, "DD-r²SCAN": 10.58, "HISS": 8.97, "r²SCAN": 6.61}, "level_above_valence_band_eV": {"HSE06": 0.22, "DD-r²SCAN": 1.9, "HISS": 0.77, "r²SCAN": -0.17}, "distance_between_the_minima_u½Å": {"HSE06": 2.14, "DD-r²SCAN": 2.29, "HISS": 2.29, "r²SCAN": 0.92}, "longest_move_of_an_atom_Å": {"HSE06": 0.19, "DD-r²SCAN": 0.17, "HISS": 0.18, "r²SCAN": 0.06}, "part_of_each_relaxation_energy_from_ions_beyond_the_cell_eV": 0.33, "states": [{"charge": 1, "net_spin_μB": 1, "structure_in_HSE06": "One Ga lies 0.32 Å from a 4-fold site of Si, with 3 O at 1.74 to 1.91 Å and 1 N at 1.96 Å. One N lies on a 2-fold site of O, with 1 Si at 1.79 Å and 1 Ga at 1.96 Å. Those two atoms are 1.96 Å apart.", "relaxation_is_a_rough_one_from_an_extended_curve_in": "HSE06, HISS and r²SCAN", "relaxation_energy_eV": {"HSE06": 0.99, "DD-r²SCAN": 1.47, "HISS": 1.36, "r²SCAN": 0.4}, "phonon_energy_meV": {"HSE06": 35, "DD-r²SCAN": 41, "HISS": 40, "r²SCAN": 25}, "Huang_Rhys_factor": {"HSE06": 21.0, "DD-r²SCAN": 31.0, "HISS": 29.0, "r²SCAN": 5.5}}, {"charge": 0, "net_spin_μB": 2, "structure_in_HSE06": "One Ga lies 0.37 Å from a 4-fold site of Si, with 3 O at 1.76 to 1.78 Å and 1 N at 2.00 Å. One N lies on a 2-fold site of O, with 1 Si at 1.77 Å and 1 Ga at 2.00 Å. Those two atoms are 2.00 Å apart.", "relaxation_energy_eV": {"HSE06": 1.36, "DD-r²SCAN": 1.69, "HISS": 1.65, "r²SCAN": 0.44}, "phonon_energy_meV": {"HSE06": 47, "DD-r²SCAN": 51, "HISS": 50, "r²SCAN": 33}, "Huang_Rhys_factor": {"HSE06": 25.0, "DD-r²SCAN": 29.0, "HISS": 29.0, "r²SCAN": 6.0}}], "electron_capture": {"reaction": "Ga_Si–N_O(+1) + e⁻ → Ga_Si–N_O(0)", "centre": "attractive", "energy_released_eV": {"HSE06": 7.6, "DD-r²SCAN": 8.68, "HISS": 8.2, "r²SCAN": 6.78}, "barrier_rests_on_an_extended_curve_in": "HSE06, DD-r²SCAN, HISS and r²SCAN", "barrier_on_the_curves_eV": {"HSE06": "over 2.5", "DD-r²SCAN": "over 2.5", "HISS": "over 2.5", "r²SCAN": "over 2.5"}, "Marcus's_barrier_eV": {"HSE06": "over 2.5", "DD-r²SCAN": "over 2.5", "HISS": "over 2.5", "r²SCAN": "over 2.5"}, "emitted_light_eV": {"HSE06": 6.24, "DD-r²SCAN": 6.99, "HISS": 6.55, "r²SCAN": 6.34}, "its_width_at_0_K_eV": {"HSE06": 0.7, "DD-r²SCAN": 0.75, "HISS": 0.74, "r²SCAN": 0.5}, "absorbed_light_that_frees_the_carrier_eV": {"DD-r²SCAN": 10.15}, "doubts_on_the_cross_section": "In HSE06 the capture releases over three times its relaxation energy, where one vibration gives far too little, and other routes usually take over. An attractive centre often captures much faster through its hydrogen-like states.", "direct_multiphonon_cross_section_at_300_K_cm²": {"HSE06": "under 1e-24", "DD-r²SCAN": "under 1e-24", "HISS": "under 1e-24", "r²SCAN": "under 1e-24"}, "in_HSE06": {"coupling_eV_per_u½Å": 0.025, "coupling_taken_at": "Ga_Si–N_O(+1)", "Sommerfeld_factor_at_300_K": 25.0}}, "hole_capture": {"reaction": "Ga_Si–N_O(0) + h⁺ → Ga_Si–N_O(+1)", "centre": "neutral", "energy_released_eV": {"HSE06": 0.22, "DD-r²SCAN": 1.9, "HISS": 0.77, "r²SCAN": -0.17}, "barrier_rests_on_an_extended_curve_in": "HSE06, DD-r²SCAN and HISS", "barrier_on_the_curves_eV": {"DD-r²SCAN": 0.04, "HISS": 0.08}, "Marcus's_barrier_eV": {"HSE06": 0.19, "DD-r²SCAN": 0.02, "HISS": 0.09, "r²SCAN": 0.21}, "emitted_light_eV": {"DD-r²SCAN": 0.43}, "absorbed_light_that_frees_the_carrier_eV": {"HSE06": 1.58, "DD-r²SCAN": 3.59, "HISS": 2.42, "r²SCAN": 0.27}, "direct_multiphonon_cross_section_at_300_K_cm²": {"HSE06": 5.7e-17, "DD-r²SCAN": 6.4e-15, "HISS": 1.6e-15, "r²SCAN": 5.2e-19}, "its_range_among_the_hybrids_in_decades": 2.1, "in_HSE06": {"coupling_eV_per_u½Å": 0.027, "coupling_taken_at": "Ga_Si–N_O(+1)", "Sommerfeld_factor_at_300_K": 1.0, "coefficient_at_300_K_cm³_per_s": 3.2e-10, "cross_section_cm²": {"150 K": 1.5e-17, "450 K": 1.4e-16}, "its_activation_energy_near_300_K_eV": 0.06}}, "agreement_between_methods": {"the_level_lies": {"in the gap's lower half": "HSE06, DD-r²SCAN and HISS", "outside the gap": "r²SCAN"}, "the_lower_barrier_on_the_curves_is": {"the hole's": "HSE06, DD-r²SCAN, HISS and r²SCAN"}, "the_electron's_capture_is": {"inverted": "HSE06, DD-r²SCAN, HISS and r²SCAN"}, "the_hole's_capture_is": {"not inverted": "HSE06, HISS and r²SCAN", "inverted": "DD-r²SCAN"}, "range_of_λ_among_the_hybrids_as_percent_of_its_mean": 29}, "atoms_in_HSE06": {"orbital_that_takes_the_carrier": "By Löwdin's projections at x = 0.5 and one k-point, which can make like atoms differ, it has 57% on O3 (mostly p), 10% on O6 (mostly p), 9% on O5 (mostly p) and 6% on O1 (mostly p), and 8% on the half of the atoms that is furthest from the defect.", "bonds_and_near_distances_that_change_most_Å_from_+1_to_0": ["O3–Ga1 1.906 → 1.760", "Si2–O3 1.695 → 1.586", "Ga1–N1 1.963 → 2.002", "Si2–O4 1.585 → 1.621", "O1–Ga1 1.741 → 1.775", "Si3–O6 1.638 → 1.604"], "columns": "atom | place at x = 0, in Å from the defect's middle | move to x = 1, in Å | moments at x = 0 and 1, in μB | Bader charges likewise", "nearest_atoms": ["Ga1 | 0.59 0.28 -0.73 | 0.13 0.00 0.04 | 0.05 0.05 | 2.01 2.02", "N1 | -0.59 -0.28 0.73 | 0.00 -0.04 -0.04 | 1.64 1.64 | -0.77 -0.79", "O1 | 0.53 -1.07 -1.83 | -0.05 0.03 -0.03 | -0.01 0.01 | -1.48 -1.52", "O2 | -0.08 1.84 -1.14 | -0.06 -0.06 0.04 | 0.04 0.04 | -1.48 -1.51", "Si1 | -2.21 -0.10 1.45 | 0.02 -0.01 -0.03 | 0.09 0.10 | 3.31 3.31", "O3 | 2.22 0.58 0.20 | 0.03 -0.06 -0.07 | -0.75 0.00 | -0.92 -1.52", "Si2 | 3.10 -0.18 1.44 | -0.04 0.06 -0.10 | -0.02 0.00 | 3.33 3.34", "O4 | 2.35 -1.50 1.91 | 0.03 0.01 -0.02 | 0.00 0.00 | -1.67 -1.68", "O5 | 4.44 -0.46 0.64 | 0.11 0.04 0.15 | -0.08 0.00 | -1.61 -1.67", "O6 | 3.09 0.94 2.56 | 0.01 -0.04 0.03 | -0.06 0.00 | -1.62 -1.68", "Si3 | 4.00 2.15 3.18 | -0.02 -0.05 -0.01 | 0.00 0.00 | 3.35 3.35"]}, "curves_in_HSE06": {"columns": "x | Q in u½Å | the cell's energy in eV above its own minimum, of Ga_Si–N_O(+1) | of Ga_Si–N_O(0). Brackets mark a point that the curve leaves out, as one charge's electrons are changing their state there or before it, and a dash one that wasn't obtained.", "points": ["-1.92 | -4.11 | 2.597 | (5.677)", "-1.41 | -3.01 | 1.397 | (4.353)", "-0.92 | -1.97 | 0.601 | (3.195)", "-0.47 | -1.01 | 0.156 | 2.065", "0.00 | 0.00 | 0.000 | 1.028", "0.25 | 0.53 | 0.040 | 0.601", "0.50 | 1.07 | 0.147 | 0.277", "0.75 | 1.60 | (0.273) | 0.072", "1.00 | 2.14 | (0.385) | 0.000", "1.35 | 2.89 | (0.605) | 0.155", "1.69 | 3.60 | – | 0.617", "2.02 | 4.31 | – | 1.417", "2.35 | 5.02 | – | 2.618"]}, "host_crystal": {"primitive_cell_Å": ["4.9192 0.0000 0.0000", "-2.4596 4.2602 0.0000", "0.0000 0.0000 5.4160"], "supercell_matrix": [[-2, 1, 0], [-2, -3, 0], [2, 1, 2]], "nearest_image_Å": 13, "means_over_directions_in_r²SCAN": {"optical_permittivity": 2.4, "static_permittivity": 4.5, "mean_longitudinal_optical_phonon_meV": 124}, "masses_of_one_band_and_valley_in_HSE06": {"electron": {"density_of_states": 0.49, "harmonic_mean": 0.49}, "hole": {"density_of_states": 4.2, "harmonic_mean": 3.0}}}, "notes_on_the_results": {"notes_with_values_in_HSE06_unless_they_name_another_method": ["This Ga_Si–N_O(+1) lies 1.65 eV above the lowest that was found at that charge, and so is metastable. The level between the two charges' lowest states is at 1.88 eV from the valence band's edge.", "Ga_Si–N_O(+1) has opposed moments, and may be a broken-symmetry stand-in for its true spin state.", "In HSE06 Ga_Si–N_O(0) changes its electronic state on the way to the conduction band, probably as its remaining hole hops to the carrier's atom. Its curve is extended from before that change.", "In r²SCAN the level lies outside the gap, so one of the two charges would give up its carrier to a band.", "In r²SCAN part of the carrier's orbital lies far from the defect's middle, so its values may depend on the cell's size.", "A level that involves a strongly relaxed state can depend on the cell. "]}, "run_times": ["HSE06 relaxation and search for lower electronic states in our DFT code, 4 runs (144 atoms): 20 to 56 s each on one H100.", "HSE06 in our DFT code: both charges' relaxations, the points of both curves, and the searches for lower electronic states (144 atoms): 249 s on one H100.", "HSE06 relaxation of the perfect supercell, and band edges in the primitive cell, in our DFT code (144 atoms): 15 s on one H200.", "HSE06 electron–phonon couplings with the band edges in our DFT code (144 atoms): 144 s on one H100.", "DD-r²SCAN in our DFT code: both charges' relaxations, the points of both curves, and the searches for lower electronic states (144 atoms): 310 s on one H100.", "DD-r²SCAN relaxation of the perfect supercell, and band edges in the primitive cell, in our DFT code (144 atoms): 14 s on one H200.", "HISS in our DFT code: both charges' relaxations, the points of both curves, and the searches for lower electronic states (144 atoms): 353 s on one H100.", "HISS relaxation of the perfect supercell, and band edges in the primitive cell, in our DFT code (144 atoms): 24 s on one H200.", "r²SCAN in our DFT code: both charges' relaxations, the points of both curves, and the searches for lower electronic states (144 atoms): 859 s on 32 vCPUs (Intel Xeon 6975P-C).", "r²SCAN relaxation of the perfect supercell, and band edges in the primitive cell, in our DFT code (144 atoms): 10 s on 32 vCPUs (AMD EPYC)."]}